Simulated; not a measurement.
{"property": "capture of carriers at a defect's level", "host": "wurtzite GaN", "formula": "GaN", "space_group": "P6_3mc", "defect": "Ca on a site of Ga next to P on a site of N", "symbol": "Ca_Ga–P_N", "level": "(0/-1)", "series": ["Capture at the levels of Ca_Ga–P_N in wurtzite GaN", "Capture at the (0/-1) level of Ca_Ga in wurtzite GaN, alone and with a neighbouring defect", "Capture at the (0/-1) level of P_N in wurtzite GaN, alone and with a neighbouring defect"], "method": "Every value is calculated by DFT, and not measured, in our plane-wave PAW DFT code. Each is under its method's name: the screened hybrid HSE06; DD-r²SCAN, which is r²SCAN with a share of 1/ε∞ = 0.184 of unscreened exact exchange; the middle-range hybrid HISS; or plain r²SCAN, whose gap is too narrow. The cell has 156 sites, on r²SCAN's lattice, with one mean-value k-point and smooth cutoffs centred on 480 eV (HSE06 and HISS) and 510 eV (DD-r²SCAN and r²SCAN). Each charge's start came from a search of many sites, shapes and spins in r²SCAN and HSE06, on an earlier build. HSE06 relaxed those starts. To find two states that a downhill path joins, one charge's structure is then given the other charge and relaxed. Each method relaxed both states at those spins, and followed each along the line through the minima, with closed shells kept unpolarised. Lower electronic states were searched for at both minima's structures, and not at the other points. The points take a looser SCF tolerance than the default, which moved a test's energy by under 0.2 meV. Where the carrier leaves its orbital on the defect, the difference of the two curves is extended as a straight line. Levels have Kumagai and Oba's correction (Phys. Rev. B 89, 195205), and count from that method's own band edges. The ions beyond the cell are added, as a second vibration that a point charge displaces, to the relaxation energies, Huang–Rhys factors, light, barriers and cross-sections. Cross-sections follow Alkauskas, Yan and Van de Walle (Phys. Rev. B 90, 075202), on each method's anharmonic curves. All take HSE06's electron–phonon coupling with the bands within 26 meV of the edge, uncorrected for the cell's charge, and a point charge's Sommerfeld factor at HSE06's harmonic mean mass. That analysis is by our own code. There is no spin–orbit coupling, dispersion term, vibrational entropy or narrowing of the gap by vibrations.", "lab_check": {"result": "This kind missed most of the marks that were set before it was compared with measurements. Only its levels passed. The figures are HSE06's, mostly for Si, Ge and GaN, and no gate oxide or silicon nitride was checked.", "levels": "Passed in HSE06 and DD-r²SCAN, and missed in the other two. 55 of 57 were found, and missed by 0.13 eV on average (10% of the gap), and by up to 0.67. DD-r²SCAN's missed by 0.13, HISS's by 0.18 and r²SCAN's by 0.28. Differences within a host missed by 0.14 eV, which is 90% of their mean size, though those over 0.2 eV had the right sign in 93% of pairs. The only three in oxides (Ga₂O₃ and ZnO) were all about 0.4 eV too shallow (34 to 71% of their depth). HSE06's gaps of GaN and AlN are 8% too narrow, and the other hybrids' 5 to 16% too wide. Oxides' gaps may be further off.", "relaxation_energies": "Missed. 20 were too large by 0.17 eV on average (53% of the measured mean), as an offset and not a factor, and the other hybrids' were larger still. In GaN about 0.07 eV of that comes from how the measured ones are defined. Changes within a host were good to 28%, and those over 0.1 eV had the right sign in 96% of pairs. Ten phonon energies were 37% too low, largely as they leave out the ions beyond the cell.", "light": "Missed. All 16 energies were too low, by 0.45 eV on average (17%; DD-r²SCAN's missed by 12% and HISS's by 11%) and by up to 1.3 in ZnO, though changes over 0.2 eV within a host all had the right sign. Ten widths in GaN were within 11% on average, but their order was unreliable.", "cross_sections": "Missed badly. 30 of 44 got a value. The 16 that release under three times their relaxation energy were off by a median factor of 10, and by up to 10⁵. The other 14 were off by a median factor of about 6,000, and by up to 10¹⁰ or more, nearly all too low, as were all 7 at attractive centres.", "barriers": "Missed. The cross-sections' own had a value for only 11, which missed by 0.02 eV on average, or as much as their size. Of the 16 classical barriers on the curves, 8 were under 0.1 eV, and the rest were 0.12 to 2.3 eV. So a high barrier or a small cross-section here doesn't show that the real capture is slow."}, "known_error": "A random sample, of 69 levels of 25 defects, was repeated in HSE06 in a cell about twice as large, at one k-point. In gaps over 2 eV the levels moved by 0.3% of the gap on average, the relaxation energies by 1.5% of their mean and the barriers by 5% of theirs. In narrower gaps those were 1.3%, 7% and 27%, the last mostly in a few cases. Cross-sections typically moved under twofold, but at worst by over 10⁵ (in Ge). By the later, fuller set of those repeats, about one in nine distances between the minima, and one in seven Huang–Rhys factors, moved by 10% or more. Searching 26 crossings in all coordinates changed their barriers by about 20% of their mean, and lowered 5 by over 0.1 eV. In a small cell, VASP's HSE06 repeated 172 sums of the two relaxation energies to 0.3% of their mean in the wider gaps, and to 0.5% in the narrower. In one more it ended in another electronic state, and was 55% higher. A barrier that rests on an extended curve is rough. Searching 61 defects again, with three times the random moves, found a lower state at 7 of their 183 stable charges (4%).", "definitions": "Q is the mass-weighted distance along the straight line from the higher charge's minimum (x = 0) to the lower's (x = 1). A charge's relaxation energy is its energy at the other's structure above its own minimum. Its phonon energy is from the cell's curvature along Q about that minimum, and its Huang–Rhys factor counts the phonons in its relaxation. A barrier on the curves is the least classical energy at which the two states meet, with the carrier at its band's edge. Tunnelling or a crossing off the line can make a real activation energy far lower, and a repulsive centre's field adds to it. Marcus's is (released − λ)²/4λ, for the mean relaxation energy λ, where the two are within twofold. A capture is inverted if it releases more than the final charge's relaxation energy. Light's energies are vertical ones, between the level and that band's edge. They're given where they lie in the gap and both charges keep the carrier on the defect, and don't show that it glows. A width is at half height, for a Gaussian. It takes one vibration along the line for all those in the cell, and so is narrower than they would give wherever soft and stiff ones both take part. A cross-section is for direct capture by many phonons alone, into one final structure, and is the coefficient over √(3kT/m), with the density-of-states mass. It leaves out capture through excited or hydrogen-like states, other vibrations, Auger capture and light, so a real one can be far larger. The carrier is taken to be in its band, though many oxides trap holes by themselves. A host's atom between the sites, with an empty site beside it, has sometimes just swung aside by about 1 Å, with its bonds whole. A small v is a vacancy.", "notes_with_values_in_HSE06_unless_they_name_another_method": ["Some of these results are doubtful; see the notes after them."], "band_gap_eV": {"HSE06": 3.21, "DD-r²SCAN": 3.69, "HISS": 4.06, "r²SCAN": 2.36}, "level_above_valence_band_eV": {"HSE06": 1.1, "DD-r²SCAN": 1.35, "HISS": 1.45, "r²SCAN": 0.65}, "distance_between_the_minima_u½Å": {"HSE06": 2.24, "DD-r²SCAN": 2.2, "HISS": 2.17, "r²SCAN": 2.03}, "longest_move_of_an_atom_Å": {"HSE06": 0.19, "DD-r²SCAN": 0.18, "HISS": 0.18, "r²SCAN": 0.17}, "part_of_each_relaxation_energy_from_ions_beyond_the_cell_eV": 0.14, "states": [{"charge": 0, "net_spin_μB": 1, "structure_in_HSE06": "One Ca lies 0.53 Å from a 4-fold site of Ga, with 4 N at 2.18 to 2.58 Å and 1 P at 2.61 Å. One P lies on a 4-fold site of N, with 3 Ga at 2.23 Å and 1 Ca at 2.61 Å. Those two atoms are 2.61 Å apart.", "relaxation_energy_eV": {"HSE06": 0.51, "DD-r²SCAN": 0.53, "HISS": 0.59, "r²SCAN": 0.39}, "phonon_energy_meV": {"HSE06": 26, "DD-r²SCAN": 27, "HISS": 29, "r²SCAN": 25}, "Huang_Rhys_factor": {"HSE06": 16.0, "DD-r²SCAN": 16.0, "HISS": 17.0, "r²SCAN": 12.0}}, {"charge": -1, "net_spin_μB": 0, "structure_in_HSE06": "One Ca lies 0.63 Å from a 4-fold site of Ga, with 4 N at 2.20 to 2.52 Å, 1 P at 2.52 Å and 3 Ga at 2.83 Å. One P lies on a 4-fold site of N, with 3 Ga at 2.19 Å and 1 Ca at 2.52 Å. Those two atoms are 2.52 Å apart.", "relaxation_energy_eV": {"HSE06": 0.57, "DD-r²SCAN": 0.58, "HISS": 0.62, "r²SCAN": 0.5}, "phonon_energy_meV": {"HSE06": 27, "DD-r²SCAN": 27, "HISS": 29, "r²SCAN": 27}, "Huang_Rhys_factor": {"HSE06": 18.0, "DD-r²SCAN": 18.0, "HISS": 18.0, "r²SCAN": 15.0}}], "electron_capture": {"reaction": "Ca_Ga–P_N(0) + e⁻ → Ca_Ga–P_N(-1)", "centre": "neutral", "energy_released_eV": {"HSE06": 2.11, "DD-r²SCAN": 2.34, "HISS": 2.6, "r²SCAN": 1.71}, "Marcus's_barrier_eV": {"HSE06": 1.14, "DD-r²SCAN": 1.43, "HISS": 1.66, "r²SCAN": 0.9}, "emitted_light_eV": {"HSE06": 1.54, "DD-r²SCAN": 1.76, "HISS": 1.99, "r²SCAN": 1.22}, "its_width_at_0_K_eV": {"HSE06": 0.37, "DD-r²SCAN": 0.38, "HISS": 0.39, "r²SCAN": 0.36}, "absorbed_light_that_frees_the_carrier_eV": {"HSE06": 2.63, "DD-r²SCAN": 2.88, "HISS": 3.19, "r²SCAN": 2.1}, "doubts_on_the_cross_section": "In HSE06 the capture releases over three times its relaxation energy, where one vibration gives far too little, and other routes usually take over.", "direct_multiphonon_cross_section_at_300_K_cm²": {"HSE06": 3.4e-24, "DD-r²SCAN": "under 1e-24", "HISS": "under 1e-24", "r²SCAN": 1.5e-21}, "in_HSE06": {"coupling_eV_per_u½Å": 0.011, "coupling_taken_at": "Ca_Ga–P_N(-1)", "Sommerfeld_factor_at_300_K": 1.0, "coefficient_at_300_K_cm³_per_s": 8.8e-17, "cross_section_cm²": {"150 K": "under 1e-24", "450 K": 5.2e-23}, "its_activation_energy_near_300_K_eV": 0.15}}, "hole_capture": {"reaction": "Ca_Ga–P_N(-1) + h⁺ → Ca_Ga–P_N(0)", "centre": "attractive", "energy_released_eV": {"HSE06": 1.1, "DD-r²SCAN": 1.35, "HISS": 1.45, "r²SCAN": 0.65}, "barrier_rests_on_an_extended_curve_in": "HSE06, DD-r²SCAN, HISS and r²SCAN", "barrier_on_the_curves_eV": {"r²SCAN": 0.06}, "Marcus's_barrier_eV": {"HSE06": 0.14, "DD-r²SCAN": 0.28, "HISS": 0.3, "r²SCAN": 0.02}, "emitted_light_eV": {"HSE06": 0.59, "DD-r²SCAN": 0.81, "HISS": 0.87, "r²SCAN": 0.26}, "its_width_at_0_K_eV": {"HSE06": 0.34, "DD-r²SCAN": 0.35, "HISS": 0.37}, "absorbed_light_that_frees_the_carrier_eV": {"HSE06": 1.67, "DD-r²SCAN": 1.93, "HISS": 2.07, "r²SCAN": 1.15}, "doubts_on_the_cross_section": "An attractive centre often captures much faster through its hydrogen-like states.", "direct_multiphonon_cross_section_at_300_K_cm²": {"HSE06": 1.5e-17, "DD-r²SCAN": 7e-19, "HISS": 3.8e-19, "r²SCAN": 2.7e-16}, "its_range_among_the_hybrids_in_decades": 1.6, "in_HSE06": {"coupling_eV_per_u½Å": 0.002, "coupling_taken_at": "Ca_Ga–P_N(0)", "Sommerfeld_factor_at_300_K": 12.0, "coefficient_at_300_K_cm³_per_s": 1.5e-10, "cross_section_cm²": {"150 K": 1.3e-17, "450 K": 2.1e-17}, "its_activation_energy_near_300_K_eV": 0.02}}, "agreement_between_methods": {"the_level_lies": {"in the gap's lower half": "HSE06, DD-r²SCAN, HISS and r²SCAN"}, "the_lower_barrier_on_the_curves_is": {"the hole's": "HSE06, DD-r²SCAN, HISS and r²SCAN"}, "the_electron's_capture_is": {"inverted": "HSE06, DD-r²SCAN, HISS and r²SCAN"}, "the_hole's_capture_is": {"inverted": "HSE06, DD-r²SCAN, HISS and r²SCAN"}, "range_of_λ_among_the_hybrids_as_percent_of_its_mean": 11}, "atoms_in_HSE06": {"orbital_that_takes_the_carrier": "By Löwdin's projections at x = 0.5 and one k-point, which can make like atoms differ, it has 61% on P1 (mostly p), 5% on N7 (mostly p), 5% on N5 (mostly p) and 5% on N6 (mostly p), and 4% on the half of the atoms that is furthest from the defect.", "bonds_and_near_distances_that_change_most_Å_from_0_to_-1": ["Ca1–P1 2.608 → 2.518", "N4–Ca1 2.584 → 2.522", "Ga3–P1 2.227 → 2.192", "Ga1–P1 2.226 → 2.191", "Ga2–P1 2.226 → 2.192", "Ga1–N8 1.915 → 1.944"], "columns": "atom | place at x = 0, in Å from the defect's middle | move to x = 1, in Å | moments at x = 0 and 1, in μB | Bader charges likewise", "nearest_atoms": ["Ca1 | 0.01 0.00 -1.30 | 0.00 0.00 -0.10 | 0.10 0.00 | 1.41 1.40", "P1 | -0.01 0.00 1.30 | 0.00 0.00 -0.19 | 0.54 0.00 | -0.91 -1.24", "N1 | 1.89 -1.08 -1.51 | 0.02 -0.01 -0.04 | 0.01 0.00 | -1.74 -1.74", "N2 | 0.00 2.18 -1.51 | 0.00 0.02 -0.04 | 0.01 0.00 | -1.74 -1.74", "N3 | -1.88 -1.08 -1.51 | -0.02 -0.01 -0.05 | 0.01 0.00 | -1.74 -1.74", "Ga1 | -1.87 -1.07 1.87 | 0.09 0.05 0.02 | 0.02 0.00 | 1.53 1.50", "Ga2 | 0.00 2.15 1.87 | 0.00 -0.10 0.02 | 0.02 0.00 | 1.54 1.50", "Ga3 | 1.86 -1.07 1.87 | -0.09 0.05 0.02 | 0.02 0.00 | 1.53 1.50", "N4 | 0.01 0.01 -3.89 | 0.00 0.00 -0.04 | 0.01 0.00 | -1.70 -1.70", "N5 | -0.01 1.88 3.80 | 0.00 0.01 0.03 | 0.05 0.00 | -1.66 -1.69", "N6 | -1.64 -0.94 3.80 | -0.01 -0.01 0.03 | 0.05 0.00 | -1.66 -1.69", "N7 | 1.63 -0.94 3.80 | 0.01 -0.01 0.03 | 0.06 0.00 | -1.66 -1.69", "N8 | -3.30 0.00 1.17 | 0.01 -0.01 0.01 | 0.00 0.00 | -1.68 -1.68"]}, "curves_in_HSE06": {"columns": "x | Q in u½Å | the cell's energy in eV above its own minimum, of Ca_Ga–P_N(0) | of Ca_Ga–P_N(-1). Brackets mark a point that the curve leaves out, as one charge's electrons are changing their state there or before it, and a dash one that wasn't obtained.", "points": ["-2.42 | -5.43 | 2.604 | 4.999", "-1.80 | -4.03 | 1.407 | 3.354", "-1.20 | -2.68 | 0.610 | 2.070", "0.00 | 0.00 | 0.000 | 0.427", "0.25 | 0.56 | 0.025 | 0.240", "0.50 | 1.12 | 0.097 | 0.106", "0.75 | 1.68 | 0.213 | 0.027", "1.00 | 2.24 | 0.369 | 0.000", "1.57 | 3.53 | (0.814) | 0.140", "2.19 | 4.91 | – | 0.601", "2.81 | 6.31 | – | 1.404", "3.46 | 7.76 | – | 2.606"]}, "host_crystal": {"primitive_cell_Å": ["3.1839 0.0000 0.0000", "-1.5920 2.7574 0.0000", "0.0000 0.0000 5.1846"], "supercell_matrix": [[3, -1, 1], [-2, -3, 2], [1, -2, -2]], "nearest_image_Å": 12.6, "means_over_directions_in_r²SCAN": {"optical_permittivity": 5.43, "static_permittivity": 9.95, "mean_longitudinal_optical_phonon_meV": 91}, "masses_of_one_band_and_valley_in_HSE06": {"electron": {"density_of_states": 0.2, "harmonic_mean": 0.2}, "hole": {"density_of_states": 1.4, "harmonic_mean": 0.51}}}, "notes_on_the_results": {"notes_with_values_in_HSE06_unless_they_name_another_method": ["In the search for starts this pair at -1 lay above its separated parts at every Fermi level, so there it isn't bound, and would last only while they can't move."]}, "run_times": ["HSE06 relaxation and search for lower electronic states in our DFT code, 3 runs (156 atoms): 19 to 22 s each on one H100.", "HSE06 in our DFT code: both charges' relaxations, the points of both curves, and the searches for lower electronic states (156 atoms): 223 s on one H100.", "HSE06 relaxation of the perfect supercell, and band edges in the primitive cell, in our DFT code (156 atoms): 19 s on one H200.", "HSE06 electron–phonon couplings with the band edges in our DFT code (156 atoms): 116 s on one H100.", "DD-r²SCAN in our DFT code: both charges' relaxations, the points of both curves, and the searches for lower electronic states (156 atoms): 206 s on one H100.", "DD-r²SCAN relaxation of the perfect supercell, and band edges in the primitive cell, in our DFT code (156 atoms): 17 s on one H200.", "HISS in our DFT code: both charges' relaxations, the points of both curves, and the searches for lower electronic states (156 atoms): 256 s on one H100.", "HISS relaxation of the perfect supercell, and band edges in the primitive cell, in our DFT code (156 atoms): 28 s on one H200.", "r²SCAN in our DFT code: both charges' relaxations, the points of both curves, and the searches for lower electronic states (156 atoms): 741 s on 32 vCPUs (AMD EPYC 9755).", "r²SCAN relaxation of the perfect supercell, and band edges in the primitive cell, in our DFT code (156 atoms): 12 s on one H200."]}